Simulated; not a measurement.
{"formula": "CaTe", "space_group": "Fm-3m", "property": "an insulator's quasiparticle gap, as photoemission measures it", "method": {"name": "G₀W₀, starting from the crystal as relaxed in r²SCAN+rVV10", "program": "dft", "settings": {"start": "r²SCAN"}, "as_run": ["G₀W₀ from r²SCAN, by the DFT code, on the structure that r²SCAN+rVV10 relaxed in the DFT code, with the screening's full dependence on frequency and without spin–orbit coupling or phonons."], "by_quantity": ["band gap, least direct gap: G₀W₀ from r²SCAN"], "in_general": "One step of many-body perturbation theory corrects a starting functional's band edges for screened exchange and correlation. Excitons, phonons and spin–orbit coupling, which usually lower absorption edges, are left out. Started from r²SCAN it averaged 0.1 eV above 24 simple solids' measured gaps, and started from HSE06 0.3, scattering by 0.2. From r²SCAN, shallow filled d levels left gaps too narrow, by 1.4 eV in CuCl and 0.5 in ZnO, probably partly because our basis is incomplete. The DFT code calculates the quasiparticle levels. Our own scripts extrapolate them in plane waves and k-points, interpolate the corrections onto the crystal's denser bands, and for heavy atoms may estimate spin–orbit coupling from its effect in r²SCAN."}, "notes": ["G₀W₀ from r²SCAN, by the DFT code, on the structure that r²SCAN+rVV10 relaxed in the DFT code, with the screening's full dependence on frequency and without spin–orbit coupling or phonons."], "values": {"band_gap_by_G₀W₀_from_r²SCAN_in_eV": 3.19, "least_direct_gap_by_G₀W₀_from_r²SCAN_in_eV": 4.37, "excess_of_the_least_direct_gap_over_the_band_gap_by_G₀W₀_from_r²SCAN_in_eV": 1.18}, "structure": {"cell": {"a": 6.348}, "sites": [["Ca", "4a", 0, 0, 0], ["Te", "4b", 0.5, 0.5, 0.5]], "relaxed_in": "r²SCAN+rVV10", "starting_structure": "a measured one from the Crystallography Open Database"}, "notes_on_the_results": {"notes": ["Band gap by G₀W₀: 3.19 eV, indirect, from Γ to X. The least direct gap is 4.37 eV, at X.", "In r²SCAN without rVV10, G₀W₀'s two edge states lie 1.92 eV apart. With bare exact exchange in place of r²SCAN's exchange and correlation they would lie 8.0 eV apart, so screening takes back 4.8 eV. The quasiparticles' weights Z are 0.79 at the top and 0.80 at the bottom.", "Convergence: 128 k-points, with the screening and the empty bands cut off at 100 eV, give an unconverged 3.06 eV. Extrapolating the mesh, from 64 and 128 points, changes that by +0.04 eV. Extrapolating the basis, by runs with harder PAW files and cutoffs of up to 600 eV on a coarser mesh, changes it by +0.09 eV. The numerical error is about ±0.06 eV, mostly from the basis.", "Spin–orbit coupling narrows r²SCAN's gap by 0.28 eV, and with its effect on each edge G₀W₀ would give about 2.91 eV."], "on_the_method": {"caveats": ["The numerical error is about ±0.06 eV, mostly from the basis."], "uncertainty_of_the_calculation": {"band gap": "0.06 eV"}}}, "run_times": {"this_calculation": ["G₀W₀@r²SCAN quasiparticle energies with their ground state, 6 runs (2 atoms): from 4 s (2×2×2 k-mesh, 158 bands, 100 eV screening cutoff) to 3.7 min (2×2×2 k-mesh, 2,147 bands, 600 eV screening cutoff) on 4 vCPUs (AMD EPYC), summing to 5.9 min.", "r²SCAN+rVV10 single point with band energies (2 atoms, 5×5×5 k-mesh, bands at 9 k-points): 2 s on 4 vCPUs (AMD EPYC).", "r²SCAN single point, 2 runs (2 atoms): 1 s (5×5×5 k-mesh) and 1 s (9×9×9 k-mesh) on 4 vCPUs (AMD EPYC).", "r²SCAN single point with band energies, 4 runs (2 atoms, 5×5×5 k-mesh): from 1 s (bands at 48 k-points) to 2 s (bands at 4 k-points) on 4 vCPUs (AMD EPYC), summing to 5 s.", "r²SCAN+SOC single point with band energies (2 atoms, 5×5×5 k-mesh, with a search for the band edges over many further k-points): 7 s on 4 vCPUs (AMD EPYC).", "Together these used 25 vCPU-minutes."]}}